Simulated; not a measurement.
{"formula": "RbNaGa2Cl8", "space_group": "R-3", "property": "effective masses", "method": {"name": "r²SCAN+rVV10 without spin–orbit coupling or phonons, as the bare bands' conductivity masses, averaged over each edge's carriers at 300 K", "program": "The DFT code and BoltzTraP2 26.3.1", "known_error": "We have no test on bands as narrow as its holes', whose masses depend strongly on the functional, and whose real carriers often hop as small polarons, while in our tests the electrons' masses of 12 semiconductors were 8% off HSE06's."}, "notes": ["A carrier's mass is the harmonic mean over directions.", "The distance to the next band is the least at one k-point, among the states within 0.1 eV of the edge.", "Spin–orbit coupling splits a degenerate valence top, and can make the holes' density-of-states mass lighter.", "The remaining notes are on the crystal's structure and ground state.", "The gap of a halide in r²SCAN+rVV10 is typically 25 to 35% too narrow, by our tests."], "values": {"electron_mass_mₑ": 0.59, "electron_masses_by_direction_mₑ": {"in the ab plane": 0.55, "along c": 0.67}, "electron_density_of_states_mass_mₑ": 0.57, "effective_density_of_conduction_states_at_300_K_per_cm3": 1.1e+19, "conduction_bottom_at": "Γ", "distance_to_the_next_conduction_band_eV": 0.64, "hole_mass_mₑ": 14, "hole_masses_by_direction_mₑ": {"in the ab plane": 13, "along c": 15}, "hole_density_of_states_mass_mₑ": 20, "effective_density_of_valence_states_at_300_K_per_cm3": 2.2e+21, "valence_top_at": "Γ", "distance_to_the_next_valence_band_eV": 0.0}, "structure": {"cell": {"a": 6.38, "c": 27.126}, "sites": [["Rb", "3a", 0, 0, 0], ["Na", "3b", 0, 0, 0.5], ["Ga", "6c", 0, 0, 0.2516], ["Cl", "6c", 0, 0, 0.332], ["Cl", "18f", -0.0037, 0.3538, 0.44]], "relaxed_in": "r²SCAN+rVV10", "starting_structure": "a calculated one from the Alexandria database"}, "ground_state": {"method": "r²SCAN+rVV10", "program": "dft", "energy_above_hull_meV_per_atom": 0, "magnetic_order": "none"}, "notes_on_the_results": {"notes": ["Two bands meet at the valence top, to within 5 meV."]}, "run_times": {"this_property": ["r²SCAN+rVV10 single point with band energies, 5 runs (12 atoms, 32 k-points): from 5 s (bands at 35 k-points) to 13 s (bands at 320 k-points) on 16 vCPUs (AMD EPYC), summing to 51 s.", "r²SCAN+rVV10 single point with band energies (12 atoms, 32 k-points, bands at 14 k-points): 8 s on 4 vCPUs (AMD EPYC).", "BoltzTraP2, band interpolation and Boltzmann transport (12 atoms, 10 bands, 540 irreducible k-points): 19 s on 4 vCPUs (Intel Xeon).", "Together these used 15 vCPU-minutes."]}}